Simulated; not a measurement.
{"material": "amorphous Sn₇₈In₂₂ oxide", "family": "amorphous oxide semiconductors", "design": {"base": "Sn", "second": "In", "second_percent": 22, "third": null, "third_percent": 0, "fourth": null, "fourth_percent": 0}, "nominal_atomic_percent": {"In": 7.61, "O": 65.4, "Sn": 26.99}, "method": "One cell of this glass, which learned potentials quenched from the melt and DFT then relaxed. One cell's values scatter about the glass's. Springs kept the hot anions from pairing. So fast a quench leaves more disorder than a real glass has, and the composition may really crystallise or unmix. VASP then calculated the cells in r²SCAN+rVV10 at one k-point, without spin. A cell counts as relaxed if no force is over 0.15 eV/Å. A learned potential proposes how the ions follow a strain or a field, and directions in which it slides are pinned. That can leave one cell's modulus a fifth too high. The moduli are Voigt's averages, an upper bound. Neighbours are counted within 1.32 times the cation's usual distance to its three nearest anions, and their means are over the cations. The mean bond length averages each kind of bond's median. The formation energy is from the elements' crystals and molecules, whose runs had their own cutoff and k-meshes, with no correction. The electrons' responses are plain r²SCAN's. ε∞ is from our DFT code, by perturbation theory on a 3×3×3 mesh, with the cells as VASP had relaxed them. The ions' part of κ is VASP's, with Born charges from a finite field at one k-point. The spectrum is VASP's, of independent electrons on a 3×3×3 mesh, with the empty bands raised by HSE06's shift. Tauc's line is fitted where α is 30,000 to 200,000 per cm, and no gap is given where it ends well below the cells' lowest transitions. The index is at 633 nm, from our DFT code's ε∞, with that spectrum's dispersion.", "check_against_measurements": {"summary": "Against measurements on dense films and bulk glasses of oxides and oxynitrides, this method's mean error, and its root-mean-square error in a change, were: density 1% low and 5% (45 cases); Young's modulus 18% low and 21% (29 cases); index 1% high and 3% (34 cases); dielectric constant κ 3% low and 37% (76 cases); Tauc gap 13% low and 23% (31 cases, and 1 with no value). Over amorphous materials of all sorts, they were 1% high and 2% for 50 bond lengths, and 1% high and 13% for 53 coordination numbers. No formation energy or thermal conductivity was compared. Those cases had ε∞ from VASP's finite field at one k-point, so the index and κ with our DFT code's ε∞ haven't been compared with measurements.", "properties": {"density": {"bar": "met", "least_change_taken_as_resolved": "12%"}, "Young's modulus": {"bar": "missed, with an error in a change of 21% (23% among films), against a bar of 11% and 64% for predicting no change", "least_change_taken_as_resolved": "26%"}, "refractive index": {"bar": "missed, with an error in a change of 4.1% among films, against a bar of 3.5% and 19% for predicting no change", "least_change_taken_as_resolved": "7%"}, "dielectric constant κ": {"bar": "missed, with an error in a change of 37% (45% among films), against a bar of 15% and 90% for predicting no change", "least_change_taken_as_resolved": "57%"}, "mean bond length": {"bar": "missed, with an error in a change of 2.7% among films, against a bar of 2% and 22% for predicting no change", "least_change_taken_as_resolved": "4%"}, "mean coordination number": {"bar": "missed, with an error in a change of 13% (15% among films), against a bar of 10% and 69% for predicting no change", "least_change_taken_as_resolved": "17%"}}}, "atoms_in_the_cell": {"In": 8, "O": 66, "Sn": 27}, "density_g_per_cm3": 6.437, "youngs_modulus_gpa": 91.849, "mean_coordination": 5.8, "mean_bond_length_angstrom": 2.081, "formation_energy_ev_per_atom": -1.717, "static_dielectric_constant": 15.253, "refractive_index": 2.139, "bulk_modulus_gpa": 89.31, "shear_modulus_gpa": 34.566, "electronic_dielectric_constant": 4.294, "hse06_gap_between_levels_at_gamma_ev": 1.886, "failures": [], "structure_from_the_learned_potential": {"cubic_cell_side_angstrom": 11.03, "positions_angstrom": {"In": [[7.958, 0.602, 1.222], [9.046, 7.342, 3.56], [1.883, 7.334, 6.244], [0.203, 1.186, 6.396], [5.47, 0.62, 10.018], [2.629, 7.703, 0.959], [5.714, 9.31, 7.212], [7.592, 2.689, 3.443]], "O": [[6.571, 10.18, 8.931], [1.474, 2.045, 10.867], [4.7, 2.817, 10.371], [2.184, 1.777, 6.979], [4.401, 1.801, 4.106], [2.813, 4.017, 4.476], [7.299, 0.404, 3.252], [9.109, 6.902, 1.43], [6.683, 10.781, 5.998], [2.658, 3.887, 8.547], [9.908, 2.43, 10.238], [9.271, 1.598, 6.921], [0.519, 3.115, 5.525], [3.057, 5.282, 0.177], [6.338, 2.274, 1.843], [10.483, 5.682, 3.472], [4.274, 3.971, 2.172], [3.839, 9.198, 8.158], [0.226, 4.447, 0.25], [2.325, 6.238, 2.649], [5.75, 7.289, 7.821], [9.11, 2.202, 2.0], [9.544, 4.466, 7.218], [2.038, 7.647, 9.617], [0.455, 0.583, 1.795], [1.951, 8.909, 4.697], [8.897, 10.038, 0.315], [5.687, 5.472, 4.369], [4.382, 4.041, 6.625], [8.272, 8.151, 7.658], [4.976, 10.23, 3.578], [0.652, 7.174, 0.984], [5.11, 5.35, 9.526], [6.05, 6.255, 1.137], [6.624, 2.483, 5.391], [3.966, 10.697, 6.138], [1.01, 3.362, 2.419], [1.199, 10.562, 7.933], [9.379, 6.554, 5.61], [4.343, 8.133, 10.871], [3.373, 6.396, 7.398], [9.95, 8.063, 9.919], [0.725, 9.825, 10.829], [5.777, 10.536, 0.931], [6.965, 5.134, 6.713], [8.793, 3.727, 4.711], [1.095, 5.45, 6.246], [7.354, 1.353, 10.421], [0.192, 8.06, 7.195], [10.413, 8.992, 2.801], [7.237, 4.224, 0.324], [3.298, 1.295, 1.773], [5.603, 8.346, 5.257], [10.713, 10.475, 5.303], [4.788, 1.48, 7.92], [1.626, 0.861, 4.305], [8.484, 5.422, 9.409], [9.751, 10.153, 8.283], [7.164, 8.03, 10.605], [7.229, 8.491, 2.682], [6.954, 3.083, 8.329], [2.302, 9.665, 2.019], [8.543, 8.879, 4.93], [3.529, 6.819, 4.969], [4.343, 7.762, 2.471], [3.388, 0.178, 10.01]], "Sn": [[3.06, 0.11, 7.919], [9.693, 9.22, 6.499], [4.009, 7.318, 9.043], [8.096, 3.132, 6.584], [5.217, 1.186, 5.858], [1.959, 3.907, 10.352], [10.819, 2.381, 1.012], [5.201, 6.085, 6.226], [0.687, 5.409, 1.968], [2.511, 2.362, 3.385], [2.07, 0.143, 0.563], [2.263, 3.785, 6.481], [5.141, 0.832, 2.444], [8.449, 6.171, 7.487], [8.14, 3.137, 9.937], [6.89, 9.727, 4.263], [10.294, 8.613, 0.825], [0.82, 10.25, 3.518], [3.957, 5.44, 3.455], [5.075, 4.542, 0.442], [3.857, 8.708, 4.179], [8.306, 9.339, 9.464], [10.427, 4.788, 5.329], [0.594, 8.956, 9.004], [7.815, 6.185, 0.091], [5.853, 8.363, 1.186], [4.865, 3.572, 8.501]]}}, "structure_relaxed_by_dft": {"cubic_cell_side_angstrom": 11.014, "positions_angstrom": {"In": [[7.963, 0.595, 1.226], [9.045, 7.336, 3.548], [1.88, 7.334, 6.262], [0.2, 1.212, 6.379], [5.446, 0.603, 10.004], [2.627, 7.741, 1.024], [5.787, 9.253, 7.217], [7.565, 2.694, 3.443]], "O": [[6.569, 10.165, 8.932], [1.456, 2.044, 10.838], [4.694, 2.773, 10.361], [2.191, 1.769, 6.967], [4.402, 1.788, 4.093], [2.83, 4.047, 4.484], [7.33, 0.417, 3.249], [9.098, 6.87, 1.42], [6.685, 10.767, 5.995], [2.635, 3.874, 8.528], [9.887, 2.389, 10.223], [9.255, 1.606, 6.924], [0.525, 3.117, 5.504], [3.017, 5.232, 0.206], [6.305, 2.292, 1.842], [10.483, 5.679, 3.457], [4.223, 3.956, 2.208], [3.876, 9.174, 8.116], [0.173, 4.445, 0.235], [2.314, 6.252, 2.659], [5.754, 7.239, 7.836], [9.08, 2.237, 1.99], [9.549, 4.467, 7.216], [2.025, 7.619, 9.549], [0.413, 0.569, 1.773], [1.937, 8.92, 4.7], [8.894, 10.013, 0.327], [5.693, 5.462, 4.369], [4.391, 4.015, 6.62], [8.232, 8.166, 7.638], [5.005, 10.224, 3.558], [0.668, 7.154, 0.942], [5.091, 5.318, 9.548], [6.014, 6.226, 1.16], [6.614, 2.475, 5.384], [3.934, 10.653, 6.055], [1.022, 3.371, 2.395], [1.202, 10.512, 7.894], [9.345, 6.541, 5.589], [4.318, 8.108, 10.874], [3.37, 6.354, 7.398], [9.926, 8.036, 9.892], [0.73, 9.788, 10.81], [5.758, 10.508, 0.926], [6.971, 5.121, 6.71], [8.789, 3.722, 4.7], [1.094, 5.453, 6.241], [7.332, 1.333, 10.417], [0.151, 8.042, 7.169], [10.433, 8.957, 2.799], [7.225, 4.198, 0.331], [3.288, 1.303, 1.737], [5.642, 8.335, 5.259], [10.692, 10.501, 5.28], [4.781, 1.443, 7.892], [1.636, 0.905, 4.257], [8.457, 5.424, 9.394], [9.737, 10.168, 8.29], [7.144, 8.013, 10.602], [7.238, 8.478, 2.678], [6.931, 3.066, 8.319], [2.304, 9.687, 2.017], [8.56, 8.885, 4.917], [3.536, 6.845, 4.991], [4.34, 7.783, 2.529], [3.361, 0.157, 9.972]], "Sn": [[3.061, 0.077, 7.869], [9.677, 9.257, 6.496], [4.001, 7.299, 9.037], [8.082, 3.141, 6.574], [5.208, 1.169, 5.843], [1.902, 3.912, 10.318], [10.793, 2.38, 1.018], [5.199, 6.054, 6.23], [0.695, 5.407, 1.946], [2.552, 2.411, 3.352], [2.049, 0.152, 0.541], [2.265, 3.787, 6.466], [5.12, 0.831, 2.416], [8.45, 6.175, 7.477], [8.124, 3.108, 9.92], [6.911, 9.726, 4.251], [10.283, 8.583, 0.822], [0.825, 10.264, 3.511], [3.964, 5.486, 3.454], [5.048, 4.487, 0.471], [3.87, 8.76, 4.259], [8.299, 9.332, 9.468], [10.418, 4.789, 5.314], [0.587, 8.927, 8.984], [7.779, 6.16, 0.098], [5.837, 8.345, 1.203], [4.857, 3.554, 8.503]]}}, "run_times": ["melt and quench on the learned potential PET-MAD-S 1.6, 3 runs (101 to 104 atoms): 3,226 to 4,883 s each on 16 vCPUs (AMD EPYC, Intel Xeon).", "r²SCAN response to a field in our DFT code, 4 runs (101 to 104 atoms): 29 to 31 s each on one H100."]}